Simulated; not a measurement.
{"formula": "LaHS", "space_group": "P6_3/mmc", "property": "electric field gradients and quadrupole couplings", "method": {"name": "r²SCAN", "program": "dft", "known_error": "In our tests on 74 crystals, 83 quadrupole couplings of various elements lay typically 10% from the measured ones, and within 25% four times in five, though small ones can be far off."}, "notes": ["The gradients are for atoms at rest. Vzz is the tensor's principal value of largest size. A coupling is the size of eQVzz/h, for the isotope's tabulated quadrupole moment Q (Stone, IAEA, INDC(NDS)-0833, 2021).", "Our tests had no ²H.", "The remaining notes are on the crystal's structure and ground state.", "The gap in r²SCAN is typically 20 to 30% too narrow, by our tests."], "caution": "The crystal's structure or ground state is in some doubt; see the notes after the results.", "structure": {"cell": {"a": 4.054, "c": 7.652}, "sites": [["La", "2c", "1/3", "2/3", 0.25], ["H", "2d", "1/3", "2/3", 0.75], ["S", "2a", 0, 0, 0]], "relaxed_in": "r²SCAN", "starting_structure": "a calculated one, made by putting other elements into a structure from the Materials Project or the Crystallography Open Database and relaxing it with the learned potential PET-OMat"}, "values": {"sites": {"La": {"Vzz_1e21_V_per_m2": 9.44, "asymmetry": 0.0, "Vzz_axis": "along c", "isotope": "139La", "quadrupole_coupling_size_MHz": 47.0, "highest_NQR_line_MHz": 10.1}, "H": {"Vzz_1e21_V_per_m2": -0.41, "asymmetry": 0.0, "isotope": "2H", "quadrupole_coupling_size_MHz": 0.028, "highest_NQR_line_MHz": 0.021}, "S": {"Vzz_1e21_V_per_m2": 0.66, "asymmetry": 0.0, "isotope": "33S", "quadrupole_coupling_size_MHz": 1.12, "highest_NQR_line_MHz": 0.558}}}, "ground_state": {"method": "r²SCAN", "program": "dft", "energy_above_hull_meV_per_atom": 0, "magnetic_order": "none"}, "notes_on_the_results": {"notes": ["The remaining notes are on the crystal's structure and ground state.", "Learned potentials relaxed some other structures of this formula and put them higher, and DFT didn't calculate them, so one may still be lower."]}, "run_times": {"this_property": ["r²SCAN single point with electric field gradients (6 atoms, 405 k-points): 6 s on 4 vCPUs (Intel Xeon)."]}}